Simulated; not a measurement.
{"material": "In₀.₂₅Al₀.₇₅N/GaN on GaN(10−10)", "family": "junctions of wurtzite nitrides and oxides", "design": {"substrate": "GaN", "face": "10-10", "first": "In0.25Al0.75N", "second": "GaN"}, "junction": "In₀.₂₅Al₀.₇₅N/GaN on GaN(10−10)", "substrate": "GaN", "face": "10-10", "method": "VASP 6.6.1, with our DFT code for larger cells. Each layer is strained to the substrate's lattice and relaxed in r²SCAN+rVV10. Its band edges are HSE06's, plus the shift that spin–orbit coupling gives the valence edge in r²SCAN. A superlattice of the two, relaxed in r²SCAN, lines them up. An alloy's conduction edge is the centre of its lowest unfolded valley. For the first layer, our DFT code then relaxed the small cell and several random ones of 256 atoms in r²SCAN+rVV10, under the same strain, and calculated their levels in HSE06. The random cells' mean edges take the place of the small cell's. They are lined up with that cell by the mean potential at their atoms. The two programs' energies are matched at the small cell's highest filled and lowest empty levels, and our DFT code's unfolded weights are scaled to match VASP's in the small cell. The superlattice, the spin–orbit shift and the structures that are shown are the small cell's.", "check_against_measurements": {"summary": "Against ten measured wurtzite junctions, all with GaN or ZnO as one side, changes in the barrier for holes were worse than predicting none. That comes from ScAlN on GaN, which missed a second-hand value (Jin et al., 2020, as quoted by Lonergan et al., 2026) by 0.79 eV. Our DFT code gives the same barrier within 0.01, and the cause is unchecked. Scandium was left out of these rules after that was seen. The other nine missed by 0.07 on average, where their measured barriers average only 0.11 and none is over 0.25, so they miss the bar too. Of four barriers for electrons, two came out at about half the measured value, and one at over twice it. Larger barriers are unchecked, and the gaps weren't scored.", "properties": {"barrier for electrons": {"bar": "missed, with only four measured junctions against the six needed, which were 0.18 eV off on barriers that average 0.33", "least_change_taken_as_resolved": "0.35 eV"}, "barrier for holes": {"bar": "missed, with an error in a change of 0.25 eV, or 0.09 without one junction with scandium, where predicting no change has 0.17 and the bar is half of that", "least_change_taken_as_resolved": "0.35 eV"}}, "failed": {"barrier for holes, counting one junction with scandium, which was then left out of the family": "an error in a change of 0.25 eV, against a bar of 0.09 and 0.17 for predicting no change"}}, "limits": "The atoms are at rest and the interfaces abrupt. Each layer is taken as coherent and uniform, whether or not it could be grown so. This method's gaps are mostly too small, by up to about 0.3 eV in cubic III–V compounds, 0.5 in cubic II–VI ones and 0.9 in ZnO, so it can close a narrow gap that is really open. In the first layer, the small cell lines indium up in a chain, which tends to lift and split its top valence levels. That is why the edges are from larger cells. The splitting and the structures that are shown, the superlattice's too, have the chain, and aren't the random alloy's. The random cells' standard errors are only from the scatter between them, and their edges aren't known to have converged with their size. In the first layer, the highest level of some random cells is a tail state with little of Γ's weight, and their band itself lies lower. The check against measurements was made without the larger cells, so it doesn't test that step.", "definition": "A barrier is the step in energy that a carrier meets in passing from the first layer into the second, as the mean of the superlattice's two interfaces. For electrons it is the second layer's conduction edge less the first's, and for holes the first layer's valence edge less the second's.", "barriers_eV": {"HSE06": {"electrons": 0.012, "holes": -0.311}, "HSE06 with spin–orbit coupling": {"electrons": 0.012, "holes": -0.315}}, "alignment_as_calculated": "of type II, with electrons in the first layer and holes in the second, whose edges lie 3.21 eV apart, though its smaller barrier is near enough to zero for the method's error to change the type", "first_layer": {"material": "In0.25Al0.75N", "cell": "one special quasirandom structure of 32 atoms, and 12 random cells of 256 for its edges", "unstrained_a_by_Vegards_law_A": 3.212, "mean_strain_in_plane_percent": -0.22, "strain_along_growth_axis_percent": 0.11, "mean_tensile_stress_in_plane_GPa": -1.5, "mean_bond_lengths_A": {"Al–N": 1.909, "In–N": 2.104}, "band_gap_eV": {"HSE06": 3.524, "HSE06 with spin–orbit coupling": 3.526}, "standard_errors_of_the_random_cells_mean_eV": {"valence_edge": 0.024, "conduction_edge": 0.007, "gap": 0.029}, "small_cells_HSE06_valleys_above_its_own_conduction_edge_eV": {"Γ": [0.0], "U": [1.83, 1.85, 1.82], "K": [2.3], "M": [2.63, 2.68, 2.6]}, "small_cells_r2SCAN_splitting_of_top_two_valence_bands_by_strain_and_its_low_symmetry_eV": 0.161, "small_cells_own_highest_level_above_the_valence_edge_eV": 0.029, "structure_before_relaxing": {"cell_A": [[10.362, 0.0, 0.0], [0.0, 6.364, 0.0], [0.0, -3.182, 5.571]], "symbols": ["In", "N", "Al", "N", "Al", "N", "In", "N", "Al", "N", "Al", "N", "Al", "N", "Al", "N", "Al", "N", "Al", "N", "Al", "N", "Al", "N", "In", "N", "Al", "N", "In", "N", "Al", "N"], "positions_A": [[1.295, 0.0, 1.857], [3.238, 0.0, 1.857], [3.886, 1.591, 0.928], [0.648, 1.591, 0.928], [1.295, -1.591, 4.642], [3.238, -1.591, 4.642], [3.886, 0.0, 3.714], [0.648, 0.0, 3.714], [1.295, 3.182, 1.857], [3.238, 3.182, 1.857], [3.886, 4.773, 0.928], [0.648, 4.773, 0.928], [1.295, 1.591, 4.642], [3.238, 1.591, 4.642], [3.886, 3.182, 3.714], [0.648, 3.182, 3.714], [6.476, 0.0, 1.857], [8.419, 0.0, 1.857], [9.067, 1.591, 0.928], [5.829, 1.591, 0.928], [6.476, -1.591, 4.642], [8.419, -1.591, 4.642], [9.067, 0.0, 3.714], [5.829, 0.0, 3.714], [6.476, 3.182, 1.857], [8.419, 3.182, 1.857], [9.067, 4.773, 0.928], [5.829, 4.773, 0.928], [6.476, 1.591, 4.642], [8.419, 1.591, 4.642], [9.067, 3.182, 3.714], [5.829, 3.182, 3.714]]}, "structure_after_relaxing": {"cell_A": [[10.362, 0.0, 0.0], [0.0, 6.364, 0.0], [0.0, -3.182, 5.57]], "symbols": ["In", "N", "Al", "N", "Al", "N", "In", "N", "Al", "N", "Al", "N", "Al", "N", "Al", "N", "Al", "N", "Al", "N", "Al", "N", "Al", "N", "In", "N", "Al", "N", "In", "N", "Al", "N"], "positions_A": [[1.255, 0.014, 1.86], [3.345, 0.016, 1.731], [3.875, 1.579, 0.898], [0.574, 1.717, 0.847], [1.238, -1.595, 4.665], [3.118, -1.695, 4.738], [3.915, -0.019, 3.738], [0.593, -0.018, 3.856], [1.275, 3.171, 1.835], [3.229, 3.169, 1.852], [3.824, 4.784, 0.921], [0.631, 4.644, 0.866], [1.231, 1.583, 4.659], [3.141, 1.693, 4.72], [3.747, 3.198, 3.743], [0.698, 3.186, 3.698], [6.502, -0.002, 1.817], [8.469, -0.012, 1.832], [9.065, 1.594, 0.904], [5.807, 1.482, 0.833], [6.501, -1.614, 4.639], [8.436, -1.631, 4.639], [9.054, -0.028, 3.72], [6.047, -0.114, 3.628], [6.462, 3.19, 1.885], [8.602, 3.18, 1.874], [9.128, 4.754, 0.923], [5.699, 4.904, 0.992], [6.528, 1.65, 4.654], [8.653, 1.604, 4.641], [9.16, 3.189, 3.708], [5.63, 3.338, 3.799]]}}, "second_layer": {"material": "GaN", "cell": "four atoms", "unstrained_a_by_Vegards_law_A": 3.182, "mean_strain_in_plane_percent": 0.0, "strain_along_growth_axis_percent": -0.0, "mean_tensile_stress_in_plane_GPa": 0.0, "mean_bond_lengths_A": {"Ga–N": 1.947}, "band_gap_eV": {"HSE06": 3.224, "HSE06 with spin–orbit coupling": 3.222}, "HSE06_valleys_above_conduction_edge_eV": {"Γ": [-0.0], "U": [2.18, 2.18, 2.18], "K": [3.11], "M": [3.15, 3.15, 3.15]}, "r2SCAN_splitting_of_top_two_valence_bands_eV": 0.004, "structure_before_relaxing": {"cell_A": [[5.181, 0.0, 0.0], [0.0, 3.182, 0.0], [0.0, -1.591, 2.756]], "symbols": ["Ga", "N", "Ga", "N"], "positions_A": [[1.295, 0.0, 1.837], [3.238, 0.0, 1.837], [3.886, 1.591, 0.919], [0.648, 1.591, 0.919]]}, "structure_after_relaxing": {"cell_A": [[5.181, 0.0, 0.0], [0.0, 3.182, 0.0], [0.0, -1.591, 2.756]], "symbols": ["Ga", "N", "Ga", "N"], "positions_A": [[1.291, 0.0, 1.837], [3.243, 0.0, 1.837], [3.881, 1.591, 0.919], [0.652, 1.591, 0.919]]}}, "superlattice_before_relaxing": {"cell_A": [[10.362, 0.0, 0.0], [0.0, 6.364, 0.0], [0.0, 0.0, 22.162]], "symbols": ["In", "N", "Al", "N", "Al", "N", "In", "N", "Al", "N", "Al", "N", "Al", "N", "Al", "N", "Al", "N", "Al", "N", "Al", "N", "Al", "N", "In", "N", "Al", "N", "In", "N", "Al", "N", "In", "N", "Al", "N", "Al", "N", "In", "N", "Al", "N", "Al", "N", "Al", "N", "Al", "N", "Al", "N", "Al", "N", "Al", "N", "Al", "N", "In", "N", "Al", "N", "In", "N", "Al", "N", "Ga", "N", "Ga", "N", "Ga", "N", "Ga", "N", "Ga", "N", "Ga", "N", "Ga", "N", "Ga", "N", "Ga", "N", "Ga", "N", "Ga", "N", "Ga", "N", "Ga", "N", "Ga", "N", "Ga", "N", "Ga", "N", "Ga", "N", "Ga", "N", "Ga", "N", "Ga", "N", "Ga", "N", "Ga", "N", "Ga", "N", "Ga", "N", "Ga", "N", "Ga", "N", "Ga", "N", "Ga", "N", "Ga", "N", "Ga", "N", "Ga", "N", "Ga", "N"], "positions_A": [[1.255, 0.014, 1.86], [3.345, 0.016, 1.731], [3.875, 1.579, 0.898], [0.574, 1.717, 0.847], [1.238, 4.769, 4.665], [3.118, 4.669, 4.738], [3.915, 6.345, 3.738], [0.593, 6.346, 3.856], [1.275, 3.171, 1.835], [3.229, 3.169, 1.852], [3.824, 4.784, 0.921], [0.631, 4.644, 0.866], [1.231, 1.583, 4.659], [3.141, 1.693, 4.72], [3.747, 3.198, 3.743], [0.698, 3.186, 3.698], [6.502, 6.362, 1.817], [8.469, 6.352, 1.832], [9.065, 1.594, 0.904], [5.807, 1.482, 0.833], [6.501, 4.75, 4.639], [8.436, 4.733, 4.639], [9.054, 6.336, 3.72], [6.047, 6.25, 3.628], [6.462, 3.19, 1.885], [8.602, 3.18, 1.874], [9.128, 4.754, 0.923], [5.699, 4.904, 0.992], [6.528, 1.65, 4.654], [8.653, 1.604, 4.641], [9.16, 3.189, 3.708], [5.63, 3.338, 3.799], [1.255, 3.196, 7.43], [3.345, 3.198, 7.3], [3.875, 4.761, 6.468], [0.574, 4.899, 6.417], [1.238, 1.587, 10.234], [3.118, 1.487, 10.308], [3.915, 3.163, 9.307], [0.593, 3.164, 9.426], [1.275, 6.353, 7.404], [3.229, 6.351, 7.422], [3.824, 1.602, 6.491], [0.631, 1.462, 6.436], [1.231, 4.765, 10.228], [3.141, 4.875, 10.29], [3.747, 0.016, 9.313], [0.698, 0.004, 9.267], [6.502, 3.18, 7.386], [8.469, 3.17, 7.402], [9.065, 4.776, 6.474], [5.807, 4.664, 6.403], [6.501, 1.568, 10.209], [8.436, 1.551, 10.208], [9.054, 3.154, 9.289], [6.047, 3.068, 9.198], [6.462, 0.008, 7.455], [8.602, 6.362, 7.444], [9.128, 1.572, 6.493], [5.699, 1.722, 6.561], [6.528, 4.832, 10.224], [8.653, 4.786, 10.211], [9.16, 0.007, 9.278], [5.63, 0.156, 9.368], [1.291, 0.0, 12.977], [3.243, -0.0, 12.976], [3.881, 1.591, 12.058], [0.652, 1.591, 12.058], [1.291, 4.773, 15.732], [3.243, 4.773, 15.732], [3.881, 6.364, 14.814], [0.652, 0.0, 14.814], [1.291, 3.182, 18.488], [3.243, 3.182, 18.488], [3.881, 4.773, 17.569], [0.652, 4.773, 17.569], [1.291, 1.591, 21.243], [3.243, 1.591, 21.243], [3.881, 3.182, 20.325], [0.652, 3.182, 20.325], [1.291, 3.182, 12.977], [3.243, 3.182, 12.976], [3.881, 4.773, 12.058], [0.652, 4.773, 12.058], [1.291, 1.591, 15.732], [3.243, 1.591, 15.732], [3.881, 3.182, 14.814], [0.652, 3.182, 14.814], [1.291, 0.0, 18.488], [3.243, -0.0, 18.488], [3.881, 1.591, 17.569], [0.652, 1.591, 17.569], [1.291, 4.773, 21.243], [3.243, 4.773, 21.243], [3.881, 6.364, 20.325], [0.652, -0.0, 20.325], [6.472, 0.0, 12.977], [8.424, -0.0, 12.976], [9.062, 1.591, 12.058], [5.833, 1.591, 12.058], [6.472, 4.773, 15.732], [8.424, 4.773, 15.732], [9.062, 6.364, 14.814], [5.833, 0.0, 14.814], [6.472, 3.182, 18.488], [8.424, 3.182, 18.488], [9.062, 4.773, 17.569], [5.833, 4.773, 17.569], [6.472, 1.591, 21.243], [8.424, 1.591, 21.243], [9.062, 3.182, 20.325], [5.833, 3.182, 20.325], [6.472, 3.182, 12.977], [8.424, 3.182, 12.976], [9.062, 4.773, 12.058], [5.833, 4.773, 12.058], [6.472, 1.591, 15.732], [8.424, 1.591, 15.732], [9.062, 3.182, 14.814], [5.833, 3.182, 14.814], [6.472, 0.0, 18.488], [8.424, -0.0, 18.488], [9.062, 1.591, 17.569], [5.833, 1.591, 17.569], [6.472, 4.773, 21.243], [8.424, 4.773, 21.243], [9.062, 6.364, 20.325], [5.833, -0.0, 20.325]]}, "superlattice_after_relaxing": {"cell_A": [[10.362, 0.0, 0.0], [0.0, 6.364, 0.0], [0.0, 0.0, 22.162]], "symbols": ["In", "N", "Al", "N", "Al", "N", "In", "N", "Al", "N", "Al", "N", "Al", "N", "Al", "N", "Al", "N", "Al", "N", "Al", "N", "Al", "N", "In", "N", "Al", "N", "In", "N", "Al", "N", "In", "N", "Al", "N", "Al", "N", "In", "N", "Al", "N", "Al", "N", "Al", "N", "Al", "N", "Al", "N", "Al", "N", "Al", "N", "Al", "N", "In", "N", "Al", "N", "In", "N", "Al", "N", "Ga", "N", "Ga", "N", "Ga", "N", "Ga", "N", "Ga", "N", "Ga", "N", "Ga", "N", "Ga", "N", "Ga", "N", "Ga", "N", "Ga", "N", "Ga", "N", "Ga", "N", "Ga", "N", "Ga", "N", "Ga", "N", "Ga", "N", "Ga", "N", "Ga", "N", "Ga", "N", "Ga", "N", "Ga", "N", "Ga", "N", "Ga", "N", "Ga", "N", "Ga", "N", "Ga", "N", "Ga", "N", "Ga", "N", "Ga", "N", "Ga", "N", "Ga", "N"], "positions_A": [[1.253, -0.004, 1.844], [3.347, -0.002, 1.666], [3.888, 1.602, 0.902], [0.588, 1.735, 0.886], [1.246, 4.768, 4.669], [3.126, 4.672, 4.724], [3.905, 6.341, 3.695], [0.608, 6.345, 3.855], [1.285, 3.182, 1.858], [3.242, 3.183, 1.854], [3.885, 4.762, 0.889], [0.588, 4.624, 0.88], [1.24, 1.585, 4.657], [3.152, 1.688, 4.701], [3.761, 3.2, 3.739], [0.701, 3.188, 3.71], [6.52, 6.34, 1.788], [8.481, 6.358, 1.858], [9.077, 1.607, 0.959], [5.782, 1.463, 0.894], [6.504, 4.744, 4.631], [8.439, 4.737, 4.64], [9.065, 6.336, 3.727], [6.036, 6.223, 3.597], [6.467, 3.207, 1.849], [8.597, 3.181, 1.914], [9.08, 4.75, 0.951], [5.772, 4.905, 0.841], [6.521, 1.629, 4.628], [8.65, 1.6, 4.638], [9.16, 3.19, 3.725], [5.643, 3.334, 3.776], [1.251, 3.193, 7.45], [3.341, 3.195, 7.285], [3.878, 4.759, 6.454], [0.58, 4.893, 6.42], [1.233, 1.559, 10.232], [3.104, 1.474, 10.262], [3.909, 3.164, 9.297], [0.59, 3.165, 9.467], [1.28, 6.353, 7.392], [3.237, 6.35, 7.405], [3.83, 1.601, 6.475], [0.634, 1.467, 6.434], [1.229, 4.795, 10.227], [3.133, 4.89, 10.252], [3.757, 0.016, 9.288], [0.689, 0.005, 9.241], [6.501, 3.179, 7.374], [8.473, 3.17, 7.381], [9.066, 4.777, 6.463], [5.808, 4.666, 6.397], [6.503, 1.591, 10.207], [8.423, 1.55, 10.122], [9.05, 3.157, 9.257], [6.035, 3.076, 9.185], [6.456, 0.003, 7.474], [8.593, 6.363, 7.411], [9.127, 1.571, 6.478], [5.706, 1.712, 6.55], [6.517, 4.81, 10.273], [8.634, 4.793, 10.128], [9.153, 0.008, 9.228], [5.635, 0.147, 9.41], [1.286, 0.013, 12.982], [3.232, 0.023, 13.023], [3.872, 1.572, 12.048], [0.635, 1.572, 12.019], [1.288, 4.773, 15.724], [3.241, 4.771, 15.742], [3.881, 6.371, 14.841], [0.643, 0.002, 14.812], [1.291, 3.182, 18.474], [3.245, 3.184, 18.498], [3.881, 4.775, 17.582], [0.653, 4.777, 17.563], [1.293, 1.618, 21.244], [3.256, 1.607, 21.284], [3.884, 3.182, 20.331], [0.649, 3.179, 20.292], [1.282, 3.168, 12.949], [3.232, 3.168, 12.972], [3.816, 4.8, 12.087], [0.687, 4.789, 12.036], [1.286, 1.591, 15.73], [3.237, 1.596, 15.752], [3.875, 3.179, 14.817], [0.651, 3.18, 14.795], [1.288, -0.001, 18.5], [3.241, -0.0, 18.51], [3.88, 1.591, 17.587], [0.653, 1.587, 17.567], [1.291, 4.743, 21.239], [3.249, 4.757, 21.277], [3.876, 6.364, 20.355], [0.66, -0.0, 20.35], [6.455, 0.033, 13.008], [8.414, -0.003, 12.953], [9.048, 1.583, 12.006], [5.854, 1.617, 11.999], [6.47, 4.773, 15.737], [8.424, 4.771, 15.733], [9.057, 6.366, 14.807], [5.834, 0.019, 14.843], [6.474, 3.183, 18.498], [8.426, 3.182, 18.514], [9.064, 4.773, 17.582], [5.836, 4.772, 17.572], [6.472, 1.571, 21.242], [8.433, 1.594, 21.332], [9.06, 3.179, 20.363], [5.842, 3.178, 20.336], [6.46, 3.173, 13.014], [8.423, 3.185, 12.941], [9.109, 4.779, 12.036], [5.757, 4.778, 12.224], [6.475, 1.597, 15.761], [8.427, 1.594, 15.737], [9.062, 3.181, 14.799], [5.829, 3.17, 14.842], [6.476, 0.001, 18.481], [8.432, -0.0, 18.52], [9.066, 1.591, 17.585], [5.833, 1.595, 17.585], [6.475, 4.792, 21.219], [8.435, 4.767, 21.326], [9.065, 6.364, 20.374], [5.833, 0.005, 20.295]]}, "run_times": ["r²SCAN+rVV10 relaxation of the 32-atom cell in our DFT code (32 atoms): 21 s on 16 vCPUs (Intel Xeon).", "HSE06 levels of the 32-atom cell in our DFT code (32 atoms): 22 s on 16 vCPUs (AMD EPYC).", "r²SCAN+rVV10 relaxation of a random cell of 256 atoms in our DFT code, 12 runs (256 atoms): 92 to 314 s each on 32 vCPUs (AMD EPYC, Intel Xeon).", "HSE06 levels of a random cell of 256 atoms in our DFT code, 6 runs (256 atoms): 90 to 225 s each on 32 vCPUs (AMD EPYC, Intel Xeon).", "HSE06 levels of a random cell of 256 atoms in our DFT code, 6 runs (256 atoms): 13 to 20 s each on one H100."]}